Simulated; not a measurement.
{"formula": "CoAuF5", "space_group": "C2/c", "property": "Mössbauer parameters", "of": {"nucleus": "197Au"}, "method": {"name": "r²SCAN", "program": "dft", "known_error": "Those of linear gold(I) were 11 to 38% too small, and those of square-planar gold(III) up to 1.9 mm/s off, most of all where the measured one is near zero. These runs use the DFT code's usual PAW data, as the ground state did."}, "notes": ["The hyperfine field rests on the calculated magnetic order, leaves out its orbital and dipolar parts, which can be as large, and isn't given as a value. It has hardly been tested at this nucleus, and may be several times off.", "Spin–orbit coupling is left out, which can move the gradients at and beside Au. In our tests it moved some heavy elements' by next to nothing, and Bi's in Bi₂Se₃ by over half.", "The gradients are those of the magnetic state, whose order, uneven filling of the orbitals or slight distortion can give a site a gradient or an asymmetry that the structure's symmetry forbids.", "The remaining notes are on the crystal's structure and ground state.", "In our tests on five chlorides and bromides, the gap in r²SCAN with a U was up to 1.5 eV too narrow. We have tested no fluoride, whose gap may be several eV too narrow.", "r²SCAN+U can choose the wrong magnetic order, or give one to a crystal that really has none."], "caution": "The crystal's structure or ground state is in some doubt; see the notes after the results.", "values": {"sites": {"Au": {"isomer_shift_mm_per_s": null, "quadrupole_splitting_mm_per_s": -1.96, "Vzz_1e21_V_per_m2": -18.3, "asymmetry": 0.23, "Vzz_axis": "at 90° to its shortest bond (to F)", "contact_hyperfine_field_T": null}}}, "structure": {"cell": {"a": 7.234, "b": 7.586, "c": 7.631, "beta": 109.59}, "sites": [["Co", "4a", 0, 0, 0], ["Au", "4b", 0, 0.5, 0], ["F", "4e", 0, 0.0536, 0.25], ["F", "8f", 0.0487, 0.2568, 0.9499], ["F", "8f", 0.2034, 0.4355, 0.3969]], "relaxed_in": "r²SCAN+U (U = 2.3 eV on Co)", "starting_structure": "a guess, made by putting other elements into another crystal's structure, and relaxing or resizing it with learned potentials"}, "ground_state": {"method": "r²SCAN+U", "program": "dft", "energy_above_hull_meV_per_atom": null, "magnetic_order": "antiferromagnetic"}, "notes_on_the_results": {"notes": ["The parameters are for atoms at rest. Velocities are for the γ ray of 77.3 keV. They are calculated without the U, on the structure and in the magnetic order that r²SCAN+U gave. The splitting has the sign of eQVzz, for the ground level's tabulated quadrupole moment Q of +547 mb (Stone, IAEA, INDC(NDS)-0833, 2021).", "At Au the isomer shift comes out as −1.35 mm/s.", "At Au the calculation gives a contact hyperfine field of size 24.9 T.", "By Löwdin's projections in the DFT code, Au's d orbitals hold 8.87 electrons, and dxy + dx²−y² − (dxz + dyz)/2 − dz² is −0.86, with z along the axis of Vzz. These counts move charge from anions to cations, so they compare only between sites with like neighbours, and to about 0.03 electron. A positive imbalance makes Vzz more positive, but uneven p orbitals, which aren't counted, often outweigh it.", "The isomer shift is against a source in Pt, from the density at the nucleus by a straight line that is fitted to the measured shifts of 12 sites. It misses those by nearly a fifth of their range, so the shift isn't given as a value.", "The remaining notes are on the crystal's structure and ground state.", "The electrons with a U may settle in several states, and this is the lowest that a search found in this cell.", "We don't give the energy above the hull, which is in doubt."]}, "run_times": {"this_property": ["r²SCAN single point with electric field gradients (14 atoms, 192 k-points, spin-polarised): 3.6 min on 4 vCPUs (Intel Xeon).", "r²SCAN single point (14 atoms, 45 k-points, spin-polarised): 46 s on 4 vCPUs (AMD EPYC).", "r²SCAN single point, 2 runs (14 atoms, 192 k-points, spin-polarised): 51 to 62 s each on 16 vCPUs (AMD EPYC).", "Together these used 48 vCPU-minutes."]}}